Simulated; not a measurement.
{"formula": "Mg2Pb", "space_group": "Fm-3m", "property": "sound and Debye temperature", "units": {"longitudinal speed of sound": "km/s", "transverse speed of sound": "km/s", "Debye temperature": "K"}, "notes": ["The starting structure is a measured one from the Crystallography Open Database, with 3 atoms in the primitive cell.", "A method without structure_from relaxed the crystal itself. Its time sums all of its runs on this crystal, with any search of magnetic orders. A method with structure_from starts from that ground state, whose runs its time leaves out, and so does one with relaxed_again_from, which then relaxes the crystal by its own method. Runs on elements and free atoms, which many crystals share, are mostly left out too. Machines differ, so like runs' times can differ severalfold. K-points are counted before symmetry."], "calculated": {"the local density approximation": [{"method": "LDA, from the elastic constants", "program": "our DFT code", "structure_from": "LDA", "calculation": "Christoffel's equation for sound", "values": {"longitudinal speed of sound": 3.79, "transverse speed of sound": 2.24, "Debye temperature": 250}, "vCPU_hours": 0.3, "longest_run": "Our DFT code, LDA relaxation in a fixed cell for the elastic constants (3 atoms, 16×16×16 k-mesh, 3 steps): 38 s on 16 vCPUs (Intel Xeon)"}], "GGAs": [{"method": "AM05, from the elastic constants", "program": "VASP 6.6.1", "structure_from": "AM05", "calculation": "Christoffel's equation for sound", "values": {"longitudinal speed of sound": 3.66, "transverse speed of sound": 2.17, "Debye temperature": 238}}, {"method": "BLYP, from the elastic constants", "program": "our DFT code", "structure_from": "BLYP", "calculation": "Christoffel's equation for sound", "values": {"longitudinal speed of sound": 3.44, "transverse speed of sound": 2.08, "Debye temperature": 223}, "vCPU_hours": 0.22, "longest_run": "Our DFT code, BLYP relaxation in a fixed cell for the elastic constants (3 atoms, 15×15×15 k-mesh, 3 steps): 40 s on 16 vCPUs (Intel Xeon)"}, {"method": "PBE, from the elastic constants", "program": "our DFT code", "structure_from": "PBE", "calculation": "Christoffel's equation for sound", "values": {"longitudinal speed of sound": 3.56, "transverse speed of sound": 2.1, "Debye temperature": 228}, "vCPU_hours": 0.16, "longest_run": "Our DFT code, PBE relaxation in a fixed cell for the elastic constants (3 atoms, 15×15×15 k-mesh, 3 steps): 26 s on 16 vCPUs (Intel Xeon)"}, {"method": "PBEsol, from the elastic constants", "program": "our DFT code", "structure_from": "PBEsol", "calculation": "Christoffel's equation for sound", "values": {"longitudinal speed of sound": 3.7, "transverse speed of sound": 2.18, "Debye temperature": 241}, "vCPU_hours": 0.084, "longest_run": "Our DFT code, PBEsol relaxation in a fixed cell for the elastic constants (3 atoms, 15×15×15 k-mesh, 3 steps): 11 s on 16 vCPUs (Intel Xeon)"}, {"method": "revPBE, from the elastic constants", "program": "our DFT code", "structure_from": "revPBE", "calculation": "Christoffel's equation for sound", "values": {"longitudinal speed of sound": 3.52, "transverse speed of sound": 2.09, "Debye temperature": 225}, "vCPU_hours": 0.18, "longest_run": "Our DFT code, revPBE relaxation in a fixed cell for the elastic constants (3 atoms, 15×15×15 k-mesh, 3 steps): 30 s on 16 vCPUs (Intel Xeon)"}, {"method": "RPBE, from the elastic constants", "program": "our DFT code", "structure_from": "RPBE", "calculation": "Christoffel's equation for sound", "values": {"longitudinal speed of sound": 3.5, "transverse speed of sound": 2.08, "Debye temperature": 223}, "vCPU_hours": 0.08, "longest_run": "Our DFT code, RPBE relaxation in a fixed cell for the elastic constants (3 atoms, 15×15×15 k-mesh, 3 steps): 11 s on 16 vCPUs (Intel Xeon)"}], "GGAs with dispersion forces": [{"method": "BEEF-vdW, from the elastic constants", "program": "VASP 6.6.1", "structure_from": "BEEF-vdW", "calculation": "Christoffel's equation for sound", "values": {"longitudinal speed of sound": 3.49, "transverse speed of sound": 2.07, "Debye temperature": 222}}, {"method": "optB86b-vdW, from the elastic constants", "program": "VASP 6.6.1", "structure_from": "optB86b-vdW", "calculation": "Christoffel's equation for sound", "values": {"longitudinal speed of sound": 3.67, "transverse speed of sound": 2.19, "Debye temperature": 240}}, {"method": "optB88-vdW, from the elastic constants", "program": "VASP 6.6.1", "structure_from": "optB88-vdW", "calculation": "Christoffel's equation for sound", "values": {"longitudinal speed of sound": 3.64, "transverse speed of sound": 2.18, "Debye temperature": 238}}, {"method": "PBE+D3, from the elastic constants", "program": "our DFT code", "structure_from": "PBE+D3", "calculation": "Christoffel's equation for sound", "values": {"longitudinal speed of sound": 3.71, "transverse speed of sound": 2.18, "Debye temperature": 242}, "vCPU_hours": 0.13, "longest_run": "Our DFT code, PBE+D3 relaxation in a fixed cell for the elastic constants (3 atoms, 15×15×15 k-mesh, 3 steps): 23 s on 16 vCPUs (Intel Xeon)"}, {"method": "rev-vdW-DF2, from the elastic constants", "program": "VASP 6.6.1", "structure_from": "rev-vdW-DF2", "calculation": "Christoffel's equation for sound", "values": {"longitudinal speed of sound": 3.61, "transverse speed of sound": 2.15, "Debye temperature": 235}}, {"method": "revPBE+D3, from the elastic constants", "program": "our DFT code", "structure_from": "revPBE+D3", "calculation": "Christoffel's equation for sound", "values": {"longitudinal speed of sound": 3.78, "transverse speed of sound": 2.24, "Debye temperature": 249}, "vCPU_hours": 0.22, "longest_run": "Our DFT code, revPBE+D3 relaxation in a fixed cell for the elastic constants (3 atoms, 16×16×16 k-mesh, 3 steps): 26 s on 16 vCPUs (Intel Xeon)"}, {"method": "rVV10, from the elastic constants", "program": "VASP 6.6.1", "structure_from": "rVV10", "calculation": "Christoffel's equation for sound", "values": {"longitudinal speed of sound": 3.44, "transverse speed of sound": 1.98, "Debye temperature": 215}}, {"method": "vdW-DF-cx, from the elastic constants", "program": "VASP 6.6.1", "structure_from": "vdW-DF-cx", "calculation": "Christoffel's equation for sound", "values": {"longitudinal speed of sound": 3.71, "transverse speed of sound": 2.23, "Debye temperature": 245}}, {"method": "vdW-DF2, from the elastic constants", "program": "VASP 6.6.1", "structure_from": "vdW-DF2", "calculation": "Christoffel's equation for sound", "values": {"longitudinal speed of sound": 3.15, "transverse speed of sound": 1.83, "Debye temperature": 195}}, {"method": "vdW-DF3-opt2, from the elastic constants", "program": "VASP 6.6.1", "structure_from": "vdW-DF3-opt2", "calculation": "Christoffel's equation for sound", "values": {"longitudinal speed of sound": 3.62, "transverse speed of sound": 2.14, "Debye temperature": 235}}], "meta-GGAs": [{"method": "LAK, from the elastic constants", "program": "VASP 6.6.1", "structure_from": "LAK", "calculation": "Christoffel's equation for sound", "values": {"longitudinal speed of sound": 3.74, "transverse speed of sound": 2.31, "Debye temperature": 250}}, {"method": "MS2, from the elastic constants", "program": "VASP 6.6.1", "structure_from": "MS2", "calculation": "Christoffel's equation for sound", "values": {"longitudinal speed of sound": 3.72, "transverse speed of sound": 2.18, "Debye temperature": 241}}, {"method": "OFR2, from the elastic constants", "program": "VASP 6.6.1", "structure_from": "OFR2", "calculation": "Christoffel's equation for sound", "values": {"longitudinal speed of sound": 3.9, "transverse speed of sound": 2.41, "Debye temperature": 267}}, {"method": "revTPSS, from the elastic constants", "program": "VASP 6.6.1", "structure_from": "revTPSS", "calculation": "Christoffel's equation for sound", "values": {"longitudinal speed of sound": 3.71, "transverse speed of sound": 2.16, "Debye temperature": 238}}, {"method": "r²SCAN+D3, from the elastic constants", "program": "our DFT code", "structure_from": "r²SCAN+D3", "calculation": "Christoffel's equation for sound", "values": {"longitudinal speed of sound": 4.07, "transverse speed of sound": 2.51, "Debye temperature": 278}, "vCPU_hours": 0.18, "longest_run": "Our DFT code, r²SCAN+D3 relaxation in a fixed cell for the elastic constants (3 atoms, 16×16×16 k-mesh, 3 steps): 20 s on 16 vCPUs (Intel Xeon)"}, {"method": "r²SCAN+D4, from the elastic constants", "program": "our DFT code", "structure_from": "r²SCAN+D4", "calculation": "Christoffel's equation for sound", "values": {"longitudinal speed of sound": 4.04, "transverse speed of sound": 2.5, "Debye temperature": 275}, "vCPU_hours": 0.22, "longest_run": "Our DFT code, r²SCAN+D4 relaxation in a fixed cell for the elastic constants (3 atoms, 15×15×15 k-mesh, 3 steps): 37 s on 16 vCPUs (Intel Xeon)"}, {"method": "r²SCAN+rVV10, from the elastic constants", "program": "our DFT code", "structure_from": "r²SCAN+rVV10", "calculation": "Christoffel's equation for sound", "values": {"longitudinal speed of sound": 4.04, "transverse speed of sound": 2.49, "Debye temperature": 275}, "vCPU_hours": 0.38, "longest_run": "Our DFT code, r²SCAN+rVV10 relaxation in a fixed cell for the elastic constants (3 atoms, 15×15×15 k-mesh, 3 steps): 57 s on 16 vCPUs (Intel Xeon)"}, {"method": "r²SCAN, from the elastic constants", "program": "our DFT code", "structure_from": "r²SCAN", "calculation": "Christoffel's equation for sound", "values": {"longitudinal speed of sound": 4.02, "transverse speed of sound": 2.48, "Debye temperature": 273}, "vCPU_hours": 0.23, "longest_run": "Our DFT code, r²SCAN relaxation in a fixed cell for the elastic constants (3 atoms, 15×15×15 k-mesh, 2 steps): 39 s on 16 vCPUs (Intel Xeon)"}, {"method": "r²SCAN, from the elastic constants", "program": "VASP 6.6.1", "structure_from": "r²SCAN", "calculation": "Christoffel's equation for sound", "values": {"longitudinal speed of sound": 4.03, "transverse speed of sound": 2.49, "Debye temperature": 274}}, {"method": "SCAN, from the elastic constants", "program": "VASP 6.6.1", "structure_from": "SCAN", "calculation": "Christoffel's equation for sound", "values": {"longitudinal speed of sound": 3.89, "transverse speed of sound": 2.35, "Debye temperature": 260}}], "hybrid functionals": [{"method": "B3LYP, from the polycrystal's moduli", "program": "our DFT code", "structure_from": "B3LYP", "calculation": "small strains in a hybrid", "caution": "Some of these results are doubtful; see the notes after them.", "values": {"Debye temperature": 261}, "vCPU_hours": 0.22, "longest_run": "Our DFT code, B3LYP relaxation in a fixed cell for the elastic constants (3 atoms, 5×5×5 k-mesh, 3 steps): 22 s on 16 vCPUs (AMD EPYC)", "notes_on_the_results": {"notes": ["Our DFT code strained the relaxed crystal in B3LYP. Its stresses aren't corrected for its coarse k-mesh, since r²SCAN's gap is so narrow that a strain may close it."]}}, {"method": "HSE06+D3, from the polycrystal's moduli", "program": "our DFT code", "structure_from": "HSE06+D3", "calculation": "small strains in HSE06", "notes": ["Our DFT code strained the relaxed crystal in HSE06+D3. Its stresses aren't corrected for its coarse k-mesh, since r²SCAN may not hold this insulator's state."], "values": {"Debye temperature": 280}, "vCPU_hours": 0.4, "longest_run": "Our DFT code, HSE06+D3 relaxation in a fixed cell for the elastic constants (3 atoms, 5×5×5 k-mesh, 4 steps): 61 s on 16 vCPUs (AMD EPYC)"}, {"method": "HSE06, from the polycrystal's moduli", "program": "our DFT code", "structure_from": "HSE06", "calculation": "small strains in HSE06", "notes": ["Our DFT code strained the relaxed crystal in HSE06. Its stresses are corrected for a coarse k-mesh by runs of r²SCAN."], "values": {"Debye temperature": 268}, "vCPU_hours": 0.39, "longest_run": "Our DFT code, r²SCAN single point for the elastic constants (3 atoms, 15×15×15 k-mesh): 40 s on 4 vCPUs (Intel Xeon)"}, {"method": "HSEsol, from the polycrystal's moduli", "program": "our DFT code", "structure_from": "HSEsol", "calculation": "small strains in a hybrid", "caution": "Some of these results are doubtful; see the notes after them.", "values": {"Debye temperature": 271}, "vCPU_hours": 0.36, "longest_run": "Our DFT code, HSEsol relaxation in a fixed cell for the elastic constants (3 atoms, 5×5×5 k-mesh, 4 steps): 30 s on 16 vCPUs (AMD EPYC)", "notes_on_the_results": {"notes": ["Our DFT code strained the relaxed crystal in HSEsol. Its stresses aren't corrected for its coarse k-mesh, since r²SCAN's gap is so narrow that a strain may close it."]}}, {"method": "PBE0, from the polycrystal's moduli", "program": "our DFT code", "structure_from": "PBE0", "calculation": "small strains in a hybrid", "notes": ["Our DFT code strained the relaxed crystal in PBE0. Its stresses are corrected for a coarse k-mesh by runs of r²SCAN."], "values": {"Debye temperature": 271}, "vCPU_hours": 0.36, "longest_run": "Our DFT code, r²SCAN relaxation in a fixed cell for the elastic constants (3 atoms, 15×15×15 k-mesh, 2 steps): 39 s on 16 vCPUs (Intel Xeon)"}, {"method": "r²SCAN0, from the polycrystal's moduli", "program": "our DFT code", "structure_from": "r²SCAN0", "calculation": "small strains in a hybrid", "notes": ["Our DFT code strained the relaxed crystal in r²SCAN0. Its stresses are corrected for a coarse k-mesh by runs of r²SCAN."], "values": {"Debye temperature": 287}, "vCPU_hours": 0.45, "longest_run": "Our DFT code, r²SCAN0 relaxation in a fixed cell for the elastic constants (3 atoms, 5×5×5 k-mesh, 2 steps): 46 s on 16 vCPUs (AMD EPYC)"}, {"method": "r²SCANh, from the polycrystal's moduli", "program": "our DFT code", "structure_from": "r²SCANh", "calculation": "small strains in a hybrid", "notes": ["Our DFT code strained the relaxed crystal in r²SCANh. Its stresses are corrected for a coarse k-mesh by runs of r²SCAN."], "values": {"Debye temperature": 280}, "vCPU_hours": 0.42, "longest_run": "Our DFT code, r²SCANh relaxation in a fixed cell for the elastic constants (3 atoms, 5×5×5 k-mesh, 2 steps): 32 s on 16 vCPUs (AMD EPYC)"}]}}